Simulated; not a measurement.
{"molecule": "CH3CF=CH2", "what": "How 2-fluoropropene ionises, takes up an electron and breaks into ions, in the gas", "formula": "C3H5F", "smiles": "C=C(F)C", "about": "Each species is calculated as one molecule in vacuum, in its lowest form found. Molecules are chosen to fill series, and some have never been made.", "series": ["The ions of fluoropropenes, in the gas", "Ions by the loss of F from fluoropropenes, in the gas", "Ions by the loss of H from fluoropropenes, in the gas"], "method": {"program": "PySCF 2.15.1, with density fitting. Our own code converges most of its orbitals, by direct minimisation, moves the atoms, and does some of its sums in a faster order.", "structures": "Relaxed in ωB97X-D3(BJ) and def2-TZVP (def2-SVP on C and H past 12 atoms), with core potentials beyond Kr, and with diffuse s and p functions for an anion. Differences of its forces gave the harmonic vibrations. Hirshfeld's charges and spins rest on spherical, spin-restricted Hartree–Fock atoms in their ground configurations, with fractional fillings.", "search": "A neutral's shapes, conformers and spins were searched with the learned potential OrbMol-v2, and then with DFT. Each ion was relaxed in its likely spins, first in def2-SVP, from the neutral's structure, from forms that the potential proposed and, with up to 8 atoms, from stretched and bent ones. It's the lowest form that any start reached, even if its bonds changed. Other isomers weren't searched for, and may lie lower.", "energies": "Differences of single points on those structures, with all electrons and scalar relativity (X2C), in x2c-TZVPPall with diffuse s, p and d functions (on H, x2c-TZVPall with a diffuse s). Each electronic state is the lowest found in ωB97X-D3(BJ), and the other methods start from it. Open shells are unrestricted, and so is a singlet where that was found to lower it. The main method is ωB97M-V, whose VV10 term is added after convergence, and B2GP-PLYP is a double hybrid. Each species has the spin that is lowest in ωB97M-V, unless all three other functionals put another lower. PBE0, and r²SCAN more so, tend to spread a hole or an extra electron too widely, which makes such ions too stable. An anion counts only if it holds its electron, in ωB97M-V and at its own structure, since the energy of one that doesn't depends on the basis.", "CCSD(T)": "On BHandHLYP's determinant of the same state, in x2c-QZVPPall with diffuse s to f functions (on H, x2c-TZVPPall with diffuse s and p). The empty orbitals are cut to the natural ones with fillings over about 10⁻⁴, and MP2 adds the rest. The valence is correlated, with the outer core of groups 1 to 12 and the filled d shell of groups 13 and 14. It isn't extrapolated to a complete basis.", "shared_terms": "Every method's value includes the same spin–orbit shift, from two-component X2C with Boettger's screening, in a split-valence basis, with 30% exact and 70% non-collinear Slater exchange, whose spin part is scaled where a transition metal's spin would otherwise change. In tests that scaling itself lowered a state by up to 0.14 eV (2% of an ionisation energy), and which states had it isn't recorded. The shift can also miss much of a degenerate level's lowering, which matters most in small radicals of heavy metals. Adiabatic values and thresholds are for 0 K, with the same unscaled zero-point energies. Vertical ones have none. An affinity is positive where the anion lies below the neutral.", "neutrals_whose_search_was_refined_in_PBE0-D3(BJ)_in_dft": ["CH3"]}, "checks_against_measurements": ["On 58 measured vertical ionisation energies of main-group molecules (all closed-shell, and mostly halides, hydrides and organics), ωB97M-V is off by a mean of 0.14 eV (1.3%), which passes the limit of 3% that was set beforehand, as do its trends. Its mean signed error is -0.7%, and its largest is 0.64 eV. Its differences between related molecules are 8% off, and 123 of the 123 that are clearly not zero have the right sign. The other methods' mean errors are PBE0-D3(BJ) 2.6% on 58, r²SCAN-D4 3.9% on 58, B2GP-PLYP-D3(BJ) 1.5% on 58, CCSD(T) 0.8% on 57.", "On 34 measured adiabatic ionisation energies of main-group molecules (mostly small hydrides, halides and alkyls, and none of Ga, In, Sn or Zn), ωB97M-V is off by a mean of 0.16 eV (1.6%), which passes the limit of 3% that was set beforehand, as do its trends. Its mean signed error is -1.5%, and its largest is 0.49 eV. Its differences between related molecules are 6% off, and 62 of the 63 that are clearly not zero have the right sign. The other methods' mean errors are PBE0-D3(BJ) 2.0% on 52, r²SCAN-D4 2.6% on 52, B2GP-PLYP-D3(BJ) 1.4% on 52, CCSD(T) 0.7% on 52. Cases that ωB97M-V was probably fitted to don't count for it.", "On 16 measured thresholds of dissociative ionisation (of halomethanes, three hydrides and three carbonyls), ωB97M-V is off by a mean of 0.25 eV (2.1%), which passes the limit of 3% that was set beforehand, as do its trends. Its mean signed error is -2.1%, and its largest is 0.86 eV. Its differences between related molecules are 8% off, and 20 of the 21 that are clearly not zero have the right sign. The other methods' mean errors are PBE0-D3(BJ) 0.8% on 16, r²SCAN-D4 2.1% on 16, B2GP-PLYP-D3(BJ) 4.0% on 16, CCSD(T) 1.0% on 14.", "Vertical affinities and the other thresholds have no check of their own."], "check_of_the_search": "120 of these molecules, of up to 25 atoms, were drawn at random and calculated again from other starts, with twice the search. Of 63 main-group ones, 59 kept their ionisation energies and adiabatic affinity within 0.05 eV (about 0.5% of an ionisation energy), and in 1 a value changed by over 0.2 eV or only one search found the ion. Of 57 with a transition metal, 54 kept their ionisation energies and adiabatic affinity within 0.05 eV (about 0.5% of an ionisation energy), and in none a value changed by over 0.2 eV or only one search found the ion.", "check_in_a_second_code": "Psi4 1.11 repeated ωB97M-V's single points for 56 small molecules drawn at random, from its own first guess and with no search for the electronic state. Of 99 adiabatic ionisation energies and affinities, 88 agree within 0.02 eV (about 0.2% of an ionisation energy, or 1% of an affinity), and 9 differ by over 0.1 eV. In 8 of those Psi4's total energies are the higher, as they would be if it stopped in a higher state. The median difference is 0.3 meV. ", "ionisation": {"vertical_ionisation_energy": {"eV": {"ωB97M-V": 9.79, "PBE0-D3(BJ)": 9.74, "r²SCAN-D4": 9.62, "B2GP-PLYP-D3(BJ)": 9.86, "CCSD(T)": 10.06}, "agreement": "They agree on its sign, and span 0.44 eV (4% of ωB97M-V's).", "of_which_eV": {"spin–orbit": 0.0}}, "adiabatic_ionisation_energy": {"eV": {"ωB97M-V": 9.4, "PBE0-D3(BJ)": 9.32, "r²SCAN-D4": 9.23, "B2GP-PLYP-D3(BJ)": 9.46, "CCSD(T)": 9.64}, "agreement": "They agree on its sign, and span 0.41 eV (4% of ωB97M-V's).", "of_which_eV": {"zero-point": -0.05, "spin–orbit": 0.0}}, "the_ion's_relaxation_from_the_neutral's_structure_in_ωB97M-V_eV": -0.35, "the_orbital_that_is_emptied_in_ωB97M-V": {"percent_on": {"C 2p": 81, "F 2p": 11, "H 1s": 5}, "rms_radius_Å": 1.4, "without_that_electron_it_is_a": "doublet"}}, "attachment": {"notes": ["At the neutral's structure, CH3CF=CH2⁻ isn't bound in these calculations, so no vertical affinity is given.", "No form of CH3CF=CH2⁻ was found that holds its electron and lies less than 1 eV above CH3CF=CH2, in ωB97X-D3(BJ) and without zero-point energy."]}, "breaking": {"a_threshold_is": "The least energy that an electron has to bring, for two parts at rest in their lowest forms. An ion can appear later than that, since no barrier or rate of breaking is calculated, and attachment happens only at the molecule's resonances, which aren't calculated either. A negative threshold means that the step gives out energy. To break a bond into neutrals or an ion pair, an electron usually has to excite the molecule first, which can take several eV more than the energy given. Only the breaks that are listed were calculated, and another, such as one within a ligand or the loss of H2 or HX, may need less.", "breaks": [{"parts": [{"species": "CH3CCH2", "spins": {"CH3CCH2": "doublet", "CH3CCH2⁺": "singlet", "CH3CCH2⁻": "singlet"}, "in_ωB97M-V_eV": {"adiabatic ionisation energy": 7.34, "adiabatic electron affinity": 0.65}}, {"species": "F", "name": "fluorine atom", "spins": {"F": "doublet", "F⁺": "triplet", "F⁻": "singlet"}, "in_ωB97M-V_eV": {"adiabatic ionisation energy": 17.43, "adiabatic electron affinity": 3.34}}], "thresholds": [{"bond dissociation energy at 0 K": "CH3CF=CH2 → CH3CCH2 + F", "eV": {"ωB97M-V": 5.38, "PBE0-D3(BJ)": 5.22, "r²SCAN-D4": 5.18, "B2GP-PLYP-D3(BJ)": 5.26, "CCSD(T)": 5.31}, "agreement": "They agree on its sign, and span 0.20 eV (4% of ωB97M-V's).", "of_which_eV": {"zero-point": -0.18, "spin–orbit": 0.0}}, {"dissociative ionisation": "e⁻ + CH3CF=CH2 → CH3CCH2⁺ + F + 2 e⁻", "eV": {"ωB97M-V": 12.72, "PBE0-D3(BJ)": 12.74, "r²SCAN-D4": 12.72, "B2GP-PLYP-D3(BJ)": 12.73, "CCSD(T)": 12.87}, "agreement": "They agree on its sign, and span 0.15 eV (1% of ωB97M-V's).", "of_which_eV": {"zero-point": -0.24, "spin–orbit": 0.0}, "dissociation_energy_of_CH3CF=CH2⁺_into_these_in_ωB97M-V_eV": 3.32}, {"dissociative ionisation": "e⁻ + CH3CF=CH2 → CH3CCH2 + F⁺ + 2 e⁻", "eV": {"ωB97M-V": 22.81, "PBE0-D3(BJ)": 22.65, "r²SCAN-D4": 22.7, "B2GP-PLYP-D3(BJ)": 22.63, "CCSD(T)": 22.63}, "agreement": "They agree on its sign, and span 0.18 eV (1% of ωB97M-V's).", "of_which_eV": {"zero-point": -0.18, "spin–orbit": 0.0}, "dissociation_energy_of_CH3CF=CH2⁺_into_these_in_ωB97M-V_eV": 13.41}, {"dissociative attachment": "e⁻ + CH3CF=CH2 → CH3CCH2⁻ + F", "eV": {"ωB97M-V": 4.73, "PBE0-D3(BJ)": 4.76, "r²SCAN-D4": 4.76, "B2GP-PLYP-D3(BJ)": 4.69, "CCSD(T)": 4.65}, "agreement": "They agree on its sign, and span 0.11 eV (2% of ωB97M-V's).", "of_which_eV": {"zero-point": -0.22, "spin–orbit": 0.0}}, {"dissociative attachment": "e⁻ + CH3CF=CH2 → CH3CCH2 + F⁻", "eV": {"ωB97M-V": 2.04, "PBE0-D3(BJ)": 2.0, "r²SCAN-D4": 1.89, "B2GP-PLYP-D3(BJ)": 1.91, "CCSD(T)": 1.96}, "agreement": "They agree on its sign, and span 0.15 eV (7% of ωB97M-V's).", "of_which_eV": {"zero-point": -0.18, "spin–orbit": 0.0}}, {"ion pair": "e⁻ + CH3CF=CH2 → CH3CCH2⁺ + F⁻ + e⁻", "eV": {"ωB97M-V": 9.38, "PBE0-D3(BJ)": 9.52, "r²SCAN-D4": 9.43, "B2GP-PLYP-D3(BJ)": 9.37, "CCSD(T)": 9.53}, "agreement": "They agree on its sign, and span 0.16 eV (2% of ωB97M-V's).", "of_which_eV": {"zero-point": -0.24, "spin–orbit": 0.0}}]}, {"parts": [{"species": "CH2=CF", "name": "1-fluorovinyl radical", "spins": {"CH2=CF": "doublet", "CH2=CF⁺": "singlet", "CH2=CF⁻": "singlet"}, "in_ωB97M-V_eV": {"adiabatic ionisation energy": 8.63, "adiabatic electron affinity": 1.58}}, {"species": "CH3", "name": "methyl radical", "spins": {"CH3": "doublet", "CH3⁺": "singlet", "CH3⁻": "singlet"}, "in_ωB97M-V_eV": {"adiabatic ionisation energy": 9.74, "adiabatic electron affinity": 0.05}}], "thresholds": [{"bond dissociation energy at 0 K": "CH3CF=CH2 → CH2=CF + CH3", "eV": {"ωB97M-V": 4.59, "PBE0-D3(BJ)": 4.44, "r²SCAN-D4": 4.18, "B2GP-PLYP-D3(BJ)": 4.48, "CCSD(T)": 4.52}, "agreement": "They agree on its sign, and span 0.41 eV (9% of ωB97M-V's).", "of_which_eV": {"zero-point": -0.32, "spin–orbit": 0.0}}, {"dissociative ionisation": "e⁻ + CH3CF=CH2 → CH2=CF⁺ + CH3 + 2 e⁻", "eV": {"ωB97M-V": 13.22, "PBE0-D3(BJ)": 13.27, "r²SCAN-D4": 13.06, "B2GP-PLYP-D3(BJ)": 13.25, "CCSD(T)": 13.34}, "agreement": "They agree on its sign, and span 0.28 eV (2% of ωB97M-V's).", "of_which_eV": {"zero-point": -0.35, "spin–orbit": 0.0}, "dissociation_energy_of_CH3CF=CH2⁺_into_these_in_ωB97M-V_eV": 3.83}, {"dissociative ionisation": "e⁻ + CH3CF=CH2 → CH2=CF + CH3⁺ + 2 e⁻", "eV": {"ωB97M-V": 14.33, "PBE0-D3(BJ)": 14.44, "r²SCAN-D4": 14.34, "B2GP-PLYP-D3(BJ)": 14.26, "CCSD(T)": 14.32}, "agreement": "They agree on its sign, and span 0.18 eV (1% of ωB97M-V's).", "of_which_eV": {"zero-point": -0.28, "spin–orbit": 0.0}, "dissociation_energy_of_CH3CF=CH2⁺_into_these_in_ωB97M-V_eV": 4.93}, {"dissociative attachment": "e⁻ + CH3CF=CH2 → CH2=CF⁻ + CH3", "eV": {"ωB97M-V": 3.01, "PBE0-D3(BJ)": 3.14, "r²SCAN-D4": 2.92, "B2GP-PLYP-D3(BJ)": 3.03, "CCSD(T)": 3.0}, "agreement": "They agree on its sign, and span 0.22 eV (7% of ωB97M-V's).", "of_which_eV": {"zero-point": -0.37, "spin–orbit": 0.0}}, {"dissociative attachment": "e⁻ + CH3CF=CH2 → CH2=CF + CH3⁻", "eV": {"ωB97M-V": 4.54, "PBE0-D3(BJ)": 4.52, "r²SCAN-D4": 4.31, "B2GP-PLYP-D3(BJ)": 4.53, "CCSD(T)": 4.46}, "agreement": "They agree on its sign, and span 0.23 eV (5% of ωB97M-V's).", "of_which_eV": {"zero-point": -0.35, "spin–orbit": 0.0}}, {"ion pair": "e⁻ + CH3CF=CH2 → CH2=CF⁻ + CH3⁺ + e⁻", "eV": {"ωB97M-V": 12.75, "PBE0-D3(BJ)": 13.14, "r²SCAN-D4": 13.07, "B2GP-PLYP-D3(BJ)": 12.8, "CCSD(T)": 12.81}, "agreement": "They agree on its sign, and span 0.39 eV (3% of ωB97M-V's).", "of_which_eV": {"zero-point": -0.32, "spin–orbit": 0.0}}]}, {"parts": [{"species": "CH2CFCH2", "spins": {"CH2CFCH2": "doublet", "CH2CFCH2⁺": "singlet", "CH2CFCH2⁻": "singlet"}, "in_ωB97M-V_eV": {"adiabatic ionisation energy": 8.47, "adiabatic electron affinity": 0.89}}, {"species": "H", "name": "hydrogen atom", "spins": {"H": "doublet", "H⁺": "singlet", "H⁻": "singlet"}, "in_ωB97M-V_eV": {"adiabatic ionisation energy": 13.45, "adiabatic electron affinity": 0.76}}], "thresholds": [{"bond dissociation energy at 0 K": "CH3CF=CH2 → CH2CFCH2 + H", "eV": {"ωB97M-V": 3.78, "PBE0-D3(BJ)": 3.61, "r²SCAN-D4": 3.52, "B2GP-PLYP-D3(BJ)": 3.73, "CCSD(T)": 3.8}, "agreement": "They agree on its sign, and span 0.28 eV (7% of ωB97M-V's).", "of_which_eV": {"zero-point": -0.39, "spin–orbit": 0.0}}, {"dissociative ionisation": "e⁻ + CH3CF=CH2 → CH2CFCH2⁺ + H + 2 e⁻", "eV": {"ωB97M-V": 12.25, "PBE0-D3(BJ)": 12.22, "r²SCAN-D4": 12.22, "B2GP-PLYP-D3(BJ)": 12.17, "CCSD(T)": 12.32}, "agreement": "They agree on its sign, and span 0.15 eV (1% of ωB97M-V's).", "of_which_eV": {"zero-point": -0.33, "spin–orbit": 0.0}, "dissociation_energy_of_CH3CF=CH2⁺_into_these_in_ωB97M-V_eV": 2.86}, {"dissociative ionisation": "e⁻ + CH3CF=CH2 → CH2CFCH2 + H⁺ + 2 e⁻", "eV": {"ωB97M-V": 17.24, "PBE0-D3(BJ)": 17.25, "r²SCAN-D4": 17.13, "B2GP-PLYP-D3(BJ)": 17.31, "CCSD(T)": 17.4}, "agreement": "They agree on its sign, and span 0.27 eV (2% of ωB97M-V's).", "of_which_eV": {"zero-point": -0.39, "spin–orbit": 0.0}, "dissociation_energy_of_CH3CF=CH2⁺_into_these_in_ωB97M-V_eV": 7.84}, {"dissociative attachment": "e⁻ + CH3CF=CH2 → CH2CFCH2⁻ + H", "eV": {"ωB97M-V": 2.89, "PBE0-D3(BJ)": 2.84, "r²SCAN-D4": 2.79, "B2GP-PLYP-D3(BJ)": 2.87, "CCSD(T)": 2.95}, "agreement": "They agree on its sign, and span 0.16 eV (6% of ωB97M-V's).", "of_which_eV": {"zero-point": -0.46, "spin–orbit": 0.0}}, {"dissociative attachment": "e⁻ + CH3CF=CH2 → CH2CFCH2 + H⁻", "eV": {"ωB97M-V": 3.02, "PBE0-D3(BJ)": 3.03, "r²SCAN-D4": 2.84, "B2GP-PLYP-D3(BJ)": 3.23, "CCSD(T)": 3.08}, "agreement": "They agree on its sign, and span 0.39 eV (13% of ωB97M-V's).", "of_which_eV": {"zero-point": -0.39, "spin–orbit": 0.0}}, {"ion pair": "e⁻ + CH3CF=CH2 → CH2CFCH2⁺ + H⁻ + e⁻", "eV": {"ωB97M-V": 11.49, "PBE0-D3(BJ)": 11.64, "r²SCAN-D4": 11.55, "B2GP-PLYP-D3(BJ)": 11.66, "CCSD(T)": 11.6}, "agreement": "They agree on its sign, and span 0.17 eV (1% of ωB97M-V's).", "of_which_eV": {"zero-point": -0.33, "spin–orbit": 0.0}}]}, {"parts": [{"species": "CH3CFCH", "spins": {"CH3CFCH": "doublet", "CH3CFCH⁺": "singlet", "CH3CFCH⁻": "singlet"}, "in_ωB97M-V_eV": {"adiabatic ionisation energy": 8.88, "adiabatic electron affinity, to CH3CFCH⁻ (as loosely held pieces)": 2.01}, "notes": ["CH3CFCH⁻ has 1 stretched or broken C–F bond (3.73 Å). Without the long bond, its pieces are C3H4 (Hirshfeld charge -0.28) and F (Hirshfeld charge -0.72).", "In the search's def2-SVP, the lowest form with the neutral's bonds is a singlet 0.8 eV higher, which may not be a minimum."]}, {"species": "H", "name": "hydrogen atom", "spins": {"H": "doublet", "H⁺": "singlet", "H⁻": "singlet"}, "in_ωB97M-V_eV": {"adiabatic ionisation energy": 13.45, "adiabatic electron affinity": 0.76}}], "thresholds": [{"bond dissociation energy at 0 K": "CH3CF=CH2 → CH3CFCH + H", "eV": {"ωB97M-V": 4.92, "PBE0-D3(BJ)": 4.77, "r²SCAN-D4": 4.69, "B2GP-PLYP-D3(BJ)": 4.85, "CCSD(T)": 4.9}, "agreement": "They agree on its sign, and span 0.23 eV (5% of ωB97M-V's).", "of_which_eV": {"zero-point": -0.37, "spin–orbit": 0.0}}, {"dissociative ionisation": "e⁻ + CH3CF=CH2 → CH3CFCH⁺ + H + 2 e⁻", "eV": {"ωB97M-V": 13.8, "PBE0-D3(BJ)": 13.77, "r²SCAN-D4": 13.78, "B2GP-PLYP-D3(BJ)": 13.86, "CCSD(T)": 13.96}, "agreement": "They agree on its sign, and span 0.19 eV (1% of ωB97M-V's).", "of_which_eV": {"zero-point": -0.39, "spin–orbit": 0.0}, "dissociation_energy_of_CH3CF=CH2⁺_into_these_in_ωB97M-V_eV": 4.4}, {"dissociative ionisation": "e⁻ + CH3CF=CH2 → CH3CFCH + H⁺ + 2 e⁻", "eV": {"ωB97M-V": 18.37, "PBE0-D3(BJ)": 18.4, "r²SCAN-D4": 18.29, "B2GP-PLYP-D3(BJ)": 18.43, "CCSD(T)": 18.5}, "agreement": "They agree on its sign, and span 0.21 eV (1% of ωB97M-V's).", "of_which_eV": {"zero-point": -0.37, "spin–orbit": 0.0}, "dissociation_energy_of_CH3CF=CH2⁺_into_these_in_ωB97M-V_eV": 8.97}, {"dissociative attachment": "e⁻ + CH3CF=CH2 → CH3CFCH⁻ (as loosely held pieces) + H", "eV": {"ωB97M-V": 2.91, "PBE0-D3(BJ)": 2.98, "r²SCAN-D4": 2.94, "B2GP-PLYP-D3(BJ)": 2.73, "CCSD(T)": 2.82}, "agreement": "They agree on its sign, and span 0.25 eV (9% of ωB97M-V's).", "of_which_eV": {"zero-point": -0.46, "spin–orbit": 0.0}}, {"dissociative attachment": "e⁻ + CH3CF=CH2 → CH3CFCH + H⁻", "eV": {"ωB97M-V": 4.16, "PBE0-D3(BJ)": 4.18, "r²SCAN-D4": 4.01, "B2GP-PLYP-D3(BJ)": 4.34, "CCSD(T)": 4.18}, "agreement": "They agree on its sign, and span 0.33 eV (8% of ωB97M-V's).", "of_which_eV": {"zero-point": -0.37, "spin–orbit": 0.0}}, {"ion pair": "e⁻ + CH3CF=CH2 → CH3CFCH⁺ + H⁻ + e⁻", "eV": {"ωB97M-V": 13.04, "PBE0-D3(BJ)": 13.19, "r²SCAN-D4": 13.1, "B2GP-PLYP-D3(BJ)": 13.35, "CCSD(T)": 13.24}, "agreement": "They agree on its sign, and span 0.31 eV (2% of ωB97M-V's).", "of_which_eV": {"zero-point": -0.39, "spin–orbit": 0.0}}]}], "notes": ["In ωB97M-V the lowest dissociative ionisation here is e⁻ + CH3CF=CH2 → CH2CFCH2⁺ + H + 2 e⁻, at 12.25 eV. It's the lowest in the other methods too.", "In ωB97M-V the lowest dissociative attachment here is e⁻ + CH3CF=CH2 → CH3CCH2 + F⁻, at 2.04 eV. It's the lowest in the other methods too."]}, "structures": [{"species": "CH3CF=CH2", "spin": "singlet", "starts_relaxed": {"by the learned potential": 24, "by DFT": 1}, "in_ωB97X-D3(BJ)": {"parts": [{"part": "CH2", "count": 1, "distances_Å": {"C–H": [1.081, 1.082]}, "Hirshfeld_charge_e": -0.03}, {"part": "C", "count": 1, "distances_Å": {"C–C": [1.321, 1.49]}, "Hirshfeld_charge_e": 0.04}, {"part": "F", "count": 1, "distances_Å": {"C–F": 1.356}, "Hirshfeld_charge_e": -0.08}, {"part": "CH3", "count": 1, "distances_Å": {"C–H": [1.09, 1.093, 1.093]}, "Hirshfeld_charge_e": 0.07}], "zero_point_energy_eV": 1.98, "atoms_Å": "C 0.000 0.000 0.000; C -0.848 -0.983 -0.243; F -1.183 -1.271 -1.525; C -1.541 -1.881 0.723; H 0.272 0.236 1.019; H 0.429 0.577 -0.809; H -1.254 -1.635 1.745; H -2.624 -1.780 0.619; H -1.281 -2.923 0.518"}}, {"species": "CH3CF=CH2⁺", "spin": "doublet", "⟨S²⟩_in_ωB97M-V": 0.75, "starts_relaxed": {"by the learned potential": 46, "by DFT": 2}, "in_ωB97X-D3(BJ)": {"parts": [{"part": "CH2", "count": 1, "distances_Å": {"C–H": [1.084, 1.086]}, "Hirshfeld_charge_e": 0.4, "Hirshfeld_spin": 0.6}, {"part": "C", "count": 1, "distances_Å": {"C–C": [1.415, 1.459]}, "Hirshfeld_charge_e": 0.24, "Hirshfeld_spin": 0.24}, {"part": "F", "count": 1, "distances_Å": {"C–F": 1.286}, "Hirshfeld_charge_e": 0.07, "Hirshfeld_spin": 0.09}, {"part": "CH3", "count": 1, "distances_Å": {"C–H": [1.087, 1.098, 1.1]}, "Hirshfeld_charge_e": 0.29, "Hirshfeld_spin": 0.07}], "zero_point_energy_eV": 1.93, "atoms_Å": "C 0.000 0.000 0.000; C -0.800 -0.987 -0.622; F -0.687 -1.069 -1.900; C -1.733 -1.908 0.017; H 0.652 0.623 -0.605; H -0.043 0.128 1.076; H -1.741 -1.802 1.100; H -2.735 -1.722 -0.395; H -1.475 -2.934 -0.278"}}], "run_times": ["search over shapes, conformers and spins, with the learned potential OrbMol-v2, 5 runs (5 to 9 atoms): 16 to 25 s each on 4 vCPUs (AMD EPYC).", "ωB97X-D3(BJ) relaxations of a neutral species, with its vibrations, and its single points in four functionals and with spin–orbit coupling, and its ions at that structure, its Hartree–Fock orbitals and its dipole in small fields, in PySCF, 8 runs (1 to 9 atoms): 6 to 540 s each on 4 vCPUs (AMD EPYC, Intel Xeon).", "CCSD(T) in a quadruple-zeta basis, in PySCF, 8 runs (8 to 9 atoms): 28 to 208 s each on 8 vCPUs (AMD EPYC, Intel Xeon).", "search over the ions' shapes, conformers and spins, with the learned potential OrbMol-v2, 6 runs (4 to 9 atoms): 24 to 72 s each on 4 vCPUs (AMD EPYC, Intel Xeon).", "ωB97X-D3(BJ) relaxations of a cation, with its vibrations, and its single points in four functionals and with spin–orbit coupling, in PySCF, 8 runs (1 to 9 atoms): 4 to 453 s each on 4 vCPUs (AMD EPYC).", "ωB97X-D3(BJ) relaxations of an anion, in PySCF (9 atoms): 156 s on 4 vCPUs (Intel Xeon).", "CCSD(T) in a quadruple-zeta basis, in PySCF, 15 runs (1 to 8 atoms): 4 to 129 s each on 4 vCPUs (AMD EPYC).", "ωB97X-D3(BJ) relaxations of an anion, with its vibrations, and its single points in four functionals and with spin–orbit coupling, in PySCF, 7 runs (1 to 8 atoms): 4 to 461 s each on 4 vCPUs (AMD EPYC)."]}